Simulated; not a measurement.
{"formula": "MgS", "space_group": "P6_3mc", "property": "Seebeck coefficient against doping and temperature", "of": {"carriers": "holes"}, "method": {"name": "Boltzmann equation at a constant relaxation time, on HSE06's bands with spin–orbit coupling, as our own script fitted them to its levels and r²SCAN's", "program": "The DFT code and BoltzTraP2 26.3.1", "known_error": "In our only tests with gaps over 1 eV in r²SCAN, on three oxides and TiCoSb, whose gaps reach 2.2 eV, it fell short of all 14 measured coefficients, typically by a third. Our checks add no k-points between the lines that a note describes, so a value can occasionally be off by several times what they show, above all where many bands cross near an edge, as in a supercell."}, "notes": ["Each mass is that of one parabolic band with as many holes and the same conductivity or Seebeck coefficient.", "The values without an axis are for grains of all orientations side by side.", "While one sign of carrier conducts, the coefficient depends on how the relaxation time changes with energy, and not on its length. The second set of values has scattering in proportion to the density of states, which in doped crystals missed measurements by more, nearly always falling short, and sometimes had the wrong sign.", "Doping only moves the Fermi level in the static crystal's bands, which is crude at 10²¹ per cm³. Phonon drag and polarons are left out, and whether the crystal can be so doped or so heated isn't calculated.", "The remaining notes are on the crystal's structure and ground state.", "The gap in r²SCAN is typically 20 to 30% too narrow, by our tests."], "caution": "Some of these results are doubtful; see the notes after them.", "structure": {"cell": {"a": 4.011, "c": 19.543}, "sites": [["Mg", "2a", 0, 0, 0], ["Mg", "2b", "1/3", "2/3", 0.166], ["Mg", "2b", "1/3", "2/3", 0.833], ["S", "2a", 0, 0, 0.1253], ["S", "2b", "1/3", "2/3", 0.2916], ["S", "2b", "1/3", "2/3", 0.9586]], "relaxed_in": "r²SCAN", "starting_structure": "a calculated one from the Alexandria database"}, "values": {"net_doping_per_cm3": [1e+18, 1e+19, 1e+20, 1e+21], "seebeck_coefficient_microvolt_per_K": {"300 K": [621, 424, 241, 114], "600 K": [760, 562, 367, 194], "900 K": [829, 631, 434, 246]}, "seebeck_coefficient_with_scattering_by_density_of_states_microvolt_per_K": {"300 K": [523, 327, 148, 57], "600 K": [659, 461, 269, 122], "900 K": [739, 540, 345, 171]}, "seebeck_coefficient_by_axis_microvolt_per_K": {"a": {"300 K": [661, 464, 276, 133], "600 K": [788, 590, 394, 210], "900 K": [847, 649, 451, 259]}, "c": {"300 K": [586, 389, 205, null], "600 K": [null, null, null, null], "900 K": [null, null, null, null]}}, "conductivity_over_relaxation_time_1e18_per_ohm_m_s": {"300 K": [0.012, 0.12, 1.1, 8.8], "600 K": [0.0096, 0.096, 0.94, 8.8], "900 K": [0.0089, 0.089, 0.88, null]}, "conductivity_over_relaxation_time_by_axis_1e18_per_ohm_m_s": {"a": {"300 K": [0.0085, 0.085, 0.84, 8.6], "600 K": [0.0089, 0.089, 0.89, 9.2], "900 K": [0.0092, 0.092, 0.92, 9.3]}, "c": {"300 K": [0.02, 0.19, 1.7, null], "600 K": [null, null, null, null], "900 K": [null, null, null, null]}}, "fermi_level_below_the_valence_band_top_eV": {"300 K": [-0.12, -0.06, 0.01, 0.1], "600 K": [-0.31, -0.19, -0.07, 0.07], "900 K": [-0.53, -0.35, -0.17, 0.03]}, "conductivity_mass_in_electron_masses": {"300 K": [2.3, 2.3, 2.5, 3.2], "600 K": [2.9, 2.9, 3.0, 3.2], "900 K": [3.2, 3.2, 3.2, null]}, "seebeck_mass_in_electron_masses": {"300 K": [2.7, 2.7, 2.9, 4.2], "600 K": [3.9, 3.9, 4.0, 4.6], "900 K": [4.5, 4.5, 4.5, 4.7]}, "highest_power_factor_over_relaxation_time_1e10_W_per_m_K2_s": {"300 K": 11, "600 K": 33, "900 K": null}, "doping_at_that_power_factor_per_cm3": {"300 K": 1e+21, "600 K": 1e+21, "900 K": null}, "seebeck_coefficient_at_that_power_factor_microvolt_per_K": {"300 K": 114, "600 K": 194, "900 K": null}, "gap_of_these_bands_eV": 4.51}, "ground_state": {"method": "r²SCAN", "program": "dft", "energy_above_hull_meV_per_atom": 29, "magnetic_order": "none"}, "notes_on_the_results": {"notes": ["The bands are r²SCAN's, corrected by a fit to HSE06's own levels at 40 k-points. Near the edges the fit misses a point that is left out of it by about 1 meV, on average.", "The bands have a gap of 4.51 eV, against a gap of 4.12 eV in r²SCAN with spin–orbit coupling.", "The sums count the calculated bands' states within 1.2 eV of the band edges, with BoltzTraP2's limit on the Fermi function's argument (fd._FD_XMAX) set to 60. For the second set, our script finds the mean squared velocity at each energy in bins of 0.005 meV, on up to eight randomly shifted k-meshes.", "BoltzTraP2 interpolated the bands from 180 k-points that symmetry leaves distinct, and misses further points near the edges by about 2 meV. The crystal's lattice planes lie up to 19.5 Å apart, so each k-point near a band edge was put on a line of 16 across the zone, at right angles to those planes. As a check, the sums were repeated with lines of half as many, and with a Fourier series that is smoother from one line to the next, each time with other random shifts. That changes the given tables of Seebeck coefficients and conductivities by 5% or less, with a coefficient's size taken as at least 86 μV/K and at most 500. Any that it changes by over 5%, or doesn't give, is null, as is an axis's coefficient wherever its conductivity is. So is any mass or power factor that rests on one, or itself changes by over 10%, or whose best doping isn't settled.", "The highest power factor is sought among the dopings of 10¹⁷ to 10²¹ per cm³ that give the coefficient the carriers' own sign, and leave the Fermi level within 0.5 eV of the gap. At 300 and 600 K it is still rising at one of those limits.", "The remaining notes are on the crystal's structure and ground state.", "The crystal lies 29 meV per atom above another structure of this formula, a measured one (COD 9008672) in space group Fm-3m."]}, "run_times": {"this_property": ["r²SCAN+SOC single point with band energies, 4 runs (12 atoms, 72 k-points): from 8 s (bands at 21 k-points) to 27 s (bands at 42 k-points) on 16 vCPUs, summing to 63 s.", "Gaussian-process model of a hybrid's correction to the bands, 3 runs: 1 to 2 s each on 4 vCPUs (AMD EPYC), summing to 4 s.", "HSE06+SOC single point with band energies, 2 runs (12 atoms, 16 k-points, light settings): 5.4 min (bands at 16 k-points) and 7.8 min (bands at 20 k-points) on 16 vCPUs (Intel Xeon).", "r²SCAN+SOC single point with band energies (12 atoms, 72 k-points, bands at 130 k-points): 49 s on 16 vCPUs (Intel Xeon).", "BoltzTraP2, band interpolation and Boltzmann transport, 3 runs (12 atoms, 36 bands): from 35 s (100 irreducible k-points) to 72 s (180 irreducible k-points) on 4 vCPUs (AMD EPYC), summing to 2.9 min.", "Together these used 4.2 vCPU-hours."]}}